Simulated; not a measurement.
{"formula": "InSbBr4", "space_group": "C2/c", "property": "relaxed structure and formation energy", "method": {"name": "r²SCAN+rVV10", "program": "dft"}, "notes": ["The values with spin–orbit coupling rest on a further run, with no atom moved. All the others leave it out.", "The hull is built from a list of measured and predicted phases of these elements, in the same method. Most of those were relaxed by a learned potential and then loosely by DFT, which in a few left the potential's cell as it was.", "A label such as Br1 counts that element's sites, in the structure's order.", "The formation energy is relative to fcc In, rhombohedral Sb and solid Br₂.", "Our list of phases has no other structure of this formula, so none was compared.", "The gap of a halide in r²SCAN+rVV10 is typically 25 to 35% too narrow, by our tests."], "caution": "Some of these results are doubtful; see the notes after them.", "structure": {"cell": {"a": 9.386, "b": 14.546, "c": 6.68, "beta": 117.93}, "sites": [["In", "4e", 0, 0.1089, 0.25], ["Sb", "4e", 0, 0.4354, 0.25], ["Br", "8f", 0.2819, 0.4279, 0.2016], ["Br", "8f", 0.1115, 0.3185, 0.5725]], "relaxed_in": "r²SCAN+rVV10", "before_relaxation": {"source": "a calculated one from the Alexandria database", "space_group": "C2/c", "cell": {"a": 9.603, "b": 17.303, "c": 7.349, "beta": 121.02}, "sites": [["In", "4e", 0, 0.1735, 0.25], ["Sb", "4e", 0, 0.4347, 0.25], ["Br", "8f", 0.1954, 0.3259, 0.2302], ["Br", "8f", 0.2008, 0.442, 0.7001]]}}, "values": {"formation_energy_eV_per_atom": -0.663, "energy_above_hull_meV_per_atom": 156, "cohesive_energy_eV_per_atom": 2.56, "band_gap_eV": 1.82, "gap_is_direct": false, "least_direct_gap_eV": 1.87, "density_g_per_cm3": 4.58, "volume_Å3_per_atom": 33.58, "magnetic_order": "none", "formation_energy_with_spin_orbit_eV_per_atom": -0.654, "band_gap_with_spin_orbit_eV": 1.79, "least_direct_gap_with_spin_orbit_eV": 1.83, "dimensions_of_bonding": 3, "is_polar": false, "nearest_neighbours_Å": {"Sb–Br": 2.55, "In–Br": 3.26}, "neighbours": {"In": "8 Br at 3.26 to 3.59 Å", "Sb": "4 Br (2 at 2.55 and 2 at 2.81 Å) [SbBr₄, with angles of 85, 92, 96 and 176°]", "Br1": "1 Sb at 2.81 Å and 2 In at 3.26 and 3.30 Å", "Br2": "1 Sb at 2.55 Å and 2 In at 3.43 and 3.59 Å"}, "shortest_distances_of_other_pairs_Å": {"Sb–Sb": 3.83}, "lowest_mixture_of_other_formulas": [{"formula": "InBr3", "space_group": "C2/m", "share_of_atoms": 0.667, "formation_energy_eV_per_atom": -1.007, "structure_is_from": "the Materials Project"}, {"formula": "SbBr3", "space_group": "Pnma", "share_of_atoms": 0.222, "formation_energy_eV_per_atom": -0.663, "structure_is_from": "the Materials Project"}, {"formula": "Sb", "share_of_atoms": 0.111}], "energy_above_that_mixture_meV_per_atom": 156}, "notes_on_the_results": {"notes": ["DFT reaches this structure both by itself and after a learned potential has taken the relaxation's first steps. No distortion of lower symmetry was looked for, except any that an order of spins or orbitals brings, so the crystal may be unstable against one.", "The crystal's relaxation moved far from the starting structure.", "Through its 8 Br, In shares edges with 4 In and 3 Sb, and corners with 2 Sb. Through its 4 Br, Sb shares edges with 3 In, and corners with 2 In.", "No moments survive from a start with parallel spins.", "The band gap is indirect, from a point near k = (0.43, 0.03, 0.17) to the zone-boundary point k = (0, 1, 0). The least direct gap lies at a point near k = (0.5, 0.01, 0.2). Here k is in the reciprocal axes of the conventional cell."], "on_the_method": {"known_error": "On compounds with a large volume per atom in our tests, it missed measured formation enthalpies by 0.06 eV per atom and volumes by 1.7% on average. Its competing phases and elements may have used any of our builds. Put on one zero, their energies agreed within 0.13 meV per atom in nine of ten, but about one magnetic run in fifty ended in another state."}}, "run_times": {"relaxation_and_ground_state": ["The learned potential PET-MAD, first guess at the structure, which DFT may not use (12 atoms): 15 s on 4 vCPUs (AMD EPYC).", "r²SCAN+rVV10 single point, 2 runs (12 atoms): 9 s (3×3×3 k-mesh) and 20 s (24 k-points, spin-polarised) on 4 vCPUs (Intel Xeon).", "r²SCAN+rVV10 single point (12 atoms, 3×3×3 k-mesh, spin-polarised): 12 s on 16 vCPUs (Intel Xeon).", "r²SCAN+rVV10 relaxation, 3 runs (12 atoms): from 5 s (96 k-points, 2 steps) to 25 s (24 k-points, 12 steps) on 16 vCPUs, summing to 36 s.", "r²SCAN+rVV10 relaxation, 2 runs (12 atoms): 22 s (16 k-points, 6 steps) and 28 s (12 k-points, 12 steps) on 4 vCPUs (Intel Xeon).", "r²SCAN+rVV10 single point with band energies, 3 runs (12 atoms, 24 k-points): from 6 s (bands at 79 k-points) to 15 s (bands at 58 k-points) on 16 vCPUs, summing to 32 s.", "r²SCAN+rVV10+SOC single point with band energies (12 atoms, 3×3×3 k-mesh, bands at 12 k-points): 15 s on 16 vCPUs (Intel Xeon).", "Together these used 32 vCPU-minutes."]}}